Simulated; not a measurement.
{"material": "amorphous Zn₀.₈La₀.₂O₁.₁ on GaN", "family": "amorphous insulators on GaN and silicon carbide", "design": {"channel": "GaN", "host": "Zn", "guest": "La", "share": 0.2, "nitrogen": 0}, "what": "one periodic stack of amorphous Zn₀.₈La₀.₂O₁.₁ and GaN(0001), with two interfaces", "formula": "Ga120La12Zn48H18N120O75", "method": "Quenched from the melt with the learned potential PET-MAD, and partly relaxed in r²SCAN with the channel's inner planes held. The barriers use this stack's line-up, HSE06 edges for the channel, and dielectric-dependent PBE0 edges for the vibrating glass. The channel is two mirrored halves, whose backs are capped with hydrogen and face each other across a gap.", "check_against_measurements": {"summary": "Barriers for holes were compared with 18 photoemission values from three groups, mostly of simple oxides on GaN. A change of insulator within one group's values was 0.63 eV off, against 1.03 eV for predicting no change, but among the metal oxides alone it was hardly better than predicting no change. Barriers for electrons failed the same check (1.6 eV off, no better than no change), and oxynitrides, the interface's own dipole and the other properties are unchecked.", "properties": {"barrier for holes": {"bar": "missed, with an error in a change of 0.63 eV, where 0.5 was allowed and predicting no change gives 1.03", "least_change_taken_as_resolved": "0.65 eV"}}, "failed": {"barrier for electrons": "an error in a change of 1.63 eV, against a bar of 0.50 and 1.60 for predicting no change"}}, "known_limit": "Against 12 measured cases on GaN and SiC, ten of this method's conduction edges were within about 0.8 eV, as often high as low. MgO's was about 3 eV too low, and that of an oxide of Al and Ti 1.5 eV too high. So a change in the barrier for electrons between insulators was no better than predicting none.", "caveats": ["By our own rule, a cell is partly crystallised if its cations' strongest Bragg peak is over half a perfect crystal's. Glassy ones have 0.15 to 0.4 of it, and some lie between.", "The hybrid's gaps of these glasses can miss those of real films by about 2 eV either way. Silica's is 9.9 eV against a measured 8.9 (Afanas'ev and Stesmans, 2000), and MgO's barriers on GaN are 2.3 eV for holes and 0.1 for electrons, against a measured 1.2 and 2.8 (Supardan and colleagues, 2019)."], "against_photoemission": "This very pair wasn't compared. In the check's ZnO on GaN, the barrier for holes is 0.71 eV below one group's measured value. This design may miss by another amount.", "quench_ps": 14.1, "partly_crystallised": false, "strongest_bragg_peak_of_the_cations": 0.166, "barriers_ev": {"electrons": -0.057, "holes": 0.54}, "r2scan_gap_at_one_k_point_ev": 1.831, "largest_force_left_ev_angstrom": 0.049, "structure_from_learned_potential": {"lattice_angstrom": [[9.567, 5.524, 0.0], [-9.567, 5.524, 0.0], [0.0, 0.0, 48.029]], "sites_fractional": [["Ga", 0.0008, 0.4971, 0.5864], ["Ga", 0.166, 0.8314, 0.5838], ["Ga", 0.0051, 0.9998, 0.5837], ["Ga", 0.1677, 0.3314, 0.5842], ["Ga", 0.3333, 0.6632, 0.5844], ["Ga", 0.3395, 0.1729, 0.5842], ["Ga", 0.5065, 0.5041, 0.5834], ["Ga", 0.6731, 0.8344, 0.5831], ["Ga", 0.502, 0.0001, 0.5825], ["Ga", 0.6695, 0.3337, 0.5825], ["Ga", 0.8347, 0.665, 0.5856], ["Ga", 0.8324, 0.1666, 0.5819], ["N", 0.1676, 0.6647, 0.5717], ["N", 0.3335, 0.0001, 0.5712], ["N", 0.1701, 0.1672, 0.5708], ["N", 0.3351, 0.4989, 0.5712], ["N", 0.5018, 0.8308, 0.5714], ["N", 0.5038, 0.3372, 0.5701], ["N", 0.6722, 0.6691, 0.5704], ["N", 0.8377, 0.0011, 0.5705], ["N", 0.6661, 0.1649, 0.5693], ["N", 0.8389, 0.5018, 0.5713], ["N", 0.0005, 0.831, 0.5709], ["N", 0.0018, 0.3335, 0.571], ["Ga", 0.1663, 0.6659, 0.5306], ["Ga", 0.3329, 0.0001, 0.5302], ["Ga", 0.1672, 0.1669, 0.5301], ["Ga", 0.3336, 0.4998, 0.5303], ["Ga", 0.5, 0.8325, 0.5302], ["Ga", 0.5003, 0.3337, 0.5298], ["Ga", 0.6678, 0.6668, 0.5299], ["Ga", 0.8342, 0.0001, 0.5298], ["Ga", 0.6665, 0.1666, 0.5292], ["Ga", 0.8349, 0.501, 0.5305], ["Ga", 0.9996, 0.8325, 0.5303], ["Ga", 0.0007, 0.3342, 0.5302], ["N", 0.0, 0.5, 0.5168], ["N", 0.1667, 0.8333, 0.5168], ["N", 0.0, 0.0, 0.5168], ["N", 0.1667, 0.3333, 0.5168], ["N", 0.3333, 0.6667, 0.5168], ["N", 0.3333, 0.1667, 0.5168], ["N", 0.5, 0.5, 0.5168], ["N", 0.6667, 0.8333, 0.5168], ["N", 0.5, 0.0, 0.5168], ["N", 0.6667, 0.3333, 0.5168], ["N", 0.8333, 0.6667, 0.5168], ["N", 0.8333, 0.1667, 0.5168], ["Ga", 0.0, 0.5, 0.476], ["Ga", 0.1667, 0.8333, 0.476], ["Ga", 0.0, 0.0, 0.476], ["Ga", 0.1667, 0.3333, 0.476], ["Ga", 0.3333, 0.6667, 0.476], ["Ga", 0.3333, 0.1667, 0.476], ["Ga", 0.5, 0.5, 0.476], ["Ga", 0.6667, 0.8333, 0.476], ["Ga", 0.5, 0.0, 0.476], ["Ga", 0.6667, 0.3333, 0.476], ["Ga", 0.8333, 0.6667, 0.476], ["Ga", 0.8333, 0.1667, 0.476], ["N", 0.1667, 0.6667, 0.4627], ["N", 0.3333, 1.0, 0.4627], ["N", 0.1667, 0.1667, 0.4627], ["N", 0.3333, 0.5, 0.4627], ["N", 0.5, 0.8333, 0.4627], ["N", 0.5, 0.3333, 0.4627], ["N", 0.6667, 0.6667, 0.4627], ["N", 0.8333, 1.0, 0.4627], ["N", 0.6667, 0.1667, 0.4627], ["N", 0.8333, 0.5, 0.4627], ["N", 0.0, 0.8333, 0.4627], ["N", 1.0, 0.3333, 0.4627], ["Ga", 0.1667, 0.6667, 0.422], ["Ga", 0.3333, 1.0, 0.422], ["Ga", 0.1667, 0.1667, 0.422], ["Ga", 0.3333, 0.5, 0.422], ["Ga", 0.5, 0.8333, 0.422], ["Ga", 0.5, 0.3333, 0.422], ["Ga", 0.6667, 0.6667, 0.422], ["Ga", 0.8333, 1.0, 0.422], ["Ga", 0.6667, 0.1667, 0.422], ["Ga", 0.8333, 0.5, 0.422], ["Ga", 0.0, 0.8333, 0.422], ["Ga", 1.0, 0.3333, 0.422], ["N", 0.0, 0.5, 0.4086], ["N", 0.1667, 0.8333, 0.4086], ["N", 0.0, 0.0, 0.4086], ["N", 0.1667, 0.3333, 0.4086], ["N", 0.3333, 0.6667, 0.4086], ["N", 0.3333, 0.1667, 0.4086], ["N", 0.5, 0.5, 0.4086], ["N", 0.6667, 0.8333, 0.4086], ["N", 0.5, 0.0, 0.4086], ["N", 0.6667, 0.3333, 0.4086], ["N", 0.8333, 0.6667, 0.4086], ["N", 0.8333, 0.1667, 0.4086], ["Ga", 0.0, 0.5, 0.3679], ["Ga", 0.1667, 0.8333, 0.3679], ["Ga", 0.0, 0.0, 0.3679], ["Ga", 0.1667, 0.3333, 0.3679], ["Ga", 0.3333, 0.6667, 0.3679], ["Ga", 0.3333, 0.1667, 0.3679], ["Ga", 0.5, 0.5, 0.3679], ["Ga", 0.6667, 0.8333, 0.3679], ["Ga", 0.5, 0.0, 0.3679], ["Ga", 0.6667, 0.3333, 0.3679], ["Ga", 0.8333, 0.6667, 0.3679], ["Ga", 0.8333, 0.1667, 0.3679], ["N", 0.1667, 0.6667, 0.3546], ["N", 0.3333, 1.0, 0.3546], ["N", 0.1667, 0.1667, 0.3546], ["N", 0.3333, 0.5, 0.3546], ["N", 0.5, 0.8333, 0.3546], ["N", 0.5, 0.3333, 0.3546], ["N", 0.6667, 0.6667, 0.3546], ["N", 0.8333, 1.0, 0.3546], ["N", 0.6667, 0.1667, 0.3546], ["N", 0.8333, 0.5, 0.3546], ["N", 0.0, 0.8333, 0.3546], ["N", 1.0, 0.3333, 0.3546], ["H", 0.3333, 1.0, 0.3333], ["H", 0.1667, 0.1667, 0.3333], ["H", 0.3333, 0.5, 0.3333], ["H", 0.5, 0.8333, 0.3333], ["H", 0.6667, 0.6667, 0.3333], ["H", 0.6667, 0.1667, 0.3333], ["H", 0.8333, 0.5, 0.3333], ["H", 0.0, 0.8333, 0.3333], ["H", 1.0, 0.3333, 0.3333], ["Ga", 0.9994, 0.504, 0.0003], ["Ga", 0.1716, 0.8334, 0.9986], ["Ga", 0.0027, 0.9985, 1.0], ["Ga", 0.168, 0.3353, 0.9983], ["Ga", 0.3324, 0.6657, 0.9986], ["Ga", 0.3317, 0.169, 0.9986], ["Ga", 0.5004, 0.4977, 1.0], ["Ga", 0.666, 0.8317, 0.0001], ["Ga", 0.4992, 0.9963, 0.9997], ["Ga", 0.6654, 0.3311, 0.9989], ["Ga", 0.8322, 0.6651, 0.9995], ["Ga", 0.8361, 0.168, 0.0081], ["N", 0.1693, 0.6685, 0.0131], ["N", 0.3336, 0.0023, 0.0125], ["N", 0.1657, 0.168, 0.0129], ["N", 0.3329, 0.4996, 0.0128], ["N", 0.4993, 0.8311, 0.0133], ["N", 0.4994, 0.3307, 0.013], ["N", 0.6672, 0.6662, 0.0135], ["N", 0.835, 0.9989, 0.0133], ["N", 0.6666, 0.1649, 0.0135], ["N", 0.83, 0.4975, 0.0135], ["N", 0.0032, 0.8319, 0.0127], ["N", 0.0022, 0.3365, 0.0136], ["Ga", 0.168, 0.6678, 0.0538], ["Ga", 0.3328, 0.0004, 0.0535], ["Ga", 0.1672, 0.1673, 0.0536], ["Ga", 0.3336, 0.5005, 0.0535], ["Ga", 0.4995, 0.8325, 0.0538], ["Ga", 0.4997, 0.3328, 0.0537], ["Ga", 0.6668, 0.6661, 0.0539], ["Ga", 0.8334, 0.9976, 0.0549], ["Ga", 0.6645, 0.1667, 0.0548], ["Ga", 0.8326, 0.4998, 0.0538], ["Ga", 0.0008, 0.8324, 0.0536], ["Ga", 0.003, 0.3361, 0.0548], ["N", 0.0, 0.5, 0.0674], ["N", 0.1667, 0.8333, 0.0674], ["N", 0.0, 0.0, 0.0674], ["N", 0.1667, 0.3333, 0.0674], ["N", 0.3333, 0.6667, 0.0674], ["N", 0.3333, 0.1667, 0.0674], ["N", 0.5, 0.5, 0.0674], ["N", 0.6667, 0.8333, 0.0674], ["N", 0.5, 0.0, 0.0674], ["N", 0.6667, 0.3333, 0.0674], ["N", 0.8333, 0.6667, 0.0674], ["N", 0.8333, 0.1667, 0.0674], ["Ga", 0.0, 0.5, 0.1081], ["Ga", 0.1667, 0.8333, 0.1081], ["Ga", 0.0, 0.0, 0.1081], ["Ga", 0.1667, 0.3333, 0.1081], ["Ga", 0.3333, 0.6667, 0.1081], ["Ga", 0.3333, 0.1667, 0.1081], ["Ga", 0.5, 0.5, 0.1081], ["Ga", 0.6667, 0.8333, 0.1081], ["Ga", 0.5, 0.0, 0.1081], ["Ga", 0.6667, 0.3333, 0.1081], ["Ga", 0.8333, 0.6667, 0.1081], ["Ga", 0.8333, 0.1667, 0.1081], ["N", 0.1667, 0.6667, 0.1215], ["N", 0.3333, 1.0, 0.1215], ["N", 0.1667, 0.1667, 0.1215], ["N", 0.3333, 0.5, 0.1215], ["N", 0.5, 0.8333, 0.1215], ["N", 0.5, 0.3333, 0.1215], ["N", 0.6667, 0.6667, 0.1215], ["N", 0.8333, 1.0, 0.1215], ["N", 0.6667, 0.1667, 0.1215], ["N", 0.8333, 0.5, 0.1215], ["N", 0.0, 0.8333, 0.1215], ["N", 1.0, 0.3333, 0.1215], ["Ga", 0.1667, 0.6667, 0.1622], ["Ga", 0.3333, 1.0, 0.1622], ["Ga", 0.1667, 0.1667, 0.1622], ["Ga", 0.3333, 0.5, 0.1622], ["Ga", 0.5, 0.8333, 0.1622], ["Ga", 0.5, 0.3333, 0.1622], ["Ga", 0.6667, 0.6667, 0.1622], ["Ga", 0.8333, 1.0, 0.1622], ["Ga", 0.6667, 0.1667, 0.1622], ["Ga", 0.8333, 0.5, 0.1622], ["Ga", 0.0, 0.8333, 0.1622], ["Ga", 1.0, 0.3333, 0.1622], ["N", 0.0, 0.5, 0.1756], ["N", 0.1667, 0.8333, 0.1756], ["N", 0.0, 0.0, 0.1756], ["N", 0.1667, 0.3333, 0.1756], ["N", 0.3333, 0.6667, 0.1756], ["N", 0.3333, 0.1667, 0.1756], ["N", 0.5, 0.5, 0.1756], ["N", 0.6667, 0.8333, 0.1756], ["N", 0.5, 0.0, 0.1756], ["N", 0.6667, 0.3333, 0.1756], ["N", 0.8333, 0.6667, 0.1756], ["N", 0.8333, 0.1667, 0.1756], ["Ga", 0.0, 0.5, 0.2163], ["Ga", 0.1667, 0.8333, 0.2163], ["Ga", 0.0, 0.0, 0.2163], ["Ga", 0.1667, 0.3333, 0.2163], ["Ga", 0.3333, 0.6667, 0.2163], ["Ga", 0.3333, 0.1667, 0.2163], ["Ga", 0.5, 0.5, 0.2163], ["Ga", 0.6667, 0.8333, 0.2163], ["Ga", 0.5, 0.0, 0.2163], ["Ga", 0.6667, 0.3333, 0.2163], ["Ga", 0.8333, 0.6667, 0.2163], ["Ga", 0.8333, 0.1667, 0.2163], ["N", 0.1667, 0.6667, 0.2296], ["N", 0.3333, 1.0, 0.2296], ["N", 0.1667, 0.1667, 0.2296], ["N", 0.3333, 0.5, 0.2296], ["N", 0.5, 0.8333, 0.2296], ["N", 0.5, 0.3333, 0.2296], ["N", 0.6667, 0.6667, 0.2296], ["N", 0.8333, 1.0, 0.2296], ["N", 0.6667, 0.1667, 0.2296], ["N", 0.8333, 0.5, 0.2296], ["N", 0.0, 0.8333, 0.2296], ["N", 1.0, 0.3333, 0.2296], ["H", 0.3333, 1.0, 0.2509], ["H", 0.1667, 0.1667, 0.2509], ["H", 0.3333, 0.5, 0.2509], ["H", 0.5, 0.8333, 0.2509], ["H", 0.6667, 0.6667, 0.2509], ["H", 0.6667, 0.1667, 0.2509], ["H", 0.8333, 0.5, 0.2509], ["H", 0.0, 0.8333, 0.2509], ["H", 1.0, 0.3333, 0.2509], ["Zn", 0.0388, 0.9765, 0.8837], ["Zn", 0.2099, 0.8639, 0.7743], ["O", 0.0049, 0.1912, 0.758], ["Zn", 0.994, 0.314, 0.6394], ["O", 0.393, 0.8911, 0.7854], ["O", 0.1872, 0.7126, 0.7457], ["La", 0.4378, 0.4796, 0.7162], ["Zn", 0.0306, 0.6146, 0.8115], ["O", 0.491, 0.076, 0.8414], ["O", 0.6658, 0.8314, 0.9619], ["O", 0.0715, 0.8154, 0.8028], ["O", 0.3196, 0.3368, 0.7555], ["O", 0.5075, 0.7393, 0.738], ["Zn", 0.5957, 0.6828, 0.7693], ["Zn", 0.1441, 0.1645, 0.9438], ["Zn", 0.0798, 0.4296, 0.9399], ["Zn", 0.9438, 0.0422, 0.6976], ["Zn", 0.5437, 0.2741, 0.8375], ["O", 0.6668, 0.3218, 0.9607], ["O", 0.0037, 0.5199, 0.9629], ["O", 0.4999, 0.4974, 0.9617], ["La", 0.673, 0.1384, 0.9299], ["Zn", 0.5018, 0.0839, 0.7988], ["O", 0.4219, 0.5785, 0.7912], ["O", 0.1484, 0.3253, 0.9604], ["O", 0.3547, 0.1816, 0.6224], ["O", 0.1942, 0.2831, 0.8126], ["O", 0.8406, 0.5653, 0.7942], ["O", 0.6548, 0.6352, 0.6821], ["Zn", 0.794, 0.6487, 0.8956], ["O", 0.7702, 0.8351, 0.7874], ["O", 0.8885, 0.6345, 0.8605], ["Zn", 0.6666, 0.1654, 0.6395], ["O", 0.6203, 0.8819, 0.8383], ["La", 0.1564, 0.9107, 0.7117], ["O", 0.842, 0.1237, 0.8148], ["La", 0.5829, 0.3897, 0.6543], ["O", 0.3356, 0.659, 0.6245], ["O", 0.9696, 0.8662, 0.6794], ["O", 0.6722, 0.3249, 0.6199], ["Zn", 0.6852, 0.6922, 0.6434], ["O", 0.3939, 0.623, 0.8612], ["Zn", 0.249, 0.6459, 0.8784], ["O", 0.3132, 0.0278, 0.6733], ["Zn", 0.356, 0.0288, 0.9451], ["O", 0.3364, 0.6619, 0.9598], ["O", 0.9499, 0.7562, 0.7392], ["Zn", 0.4068, 0.2169, 0.7603], ["Zn", 0.6992, 0.1234, 0.8408], ["O", 0.9068, 0.2993, 0.9215], ["Zn", 0.8061, 0.9304, 0.8257], ["O", 0.6346, 0.2272, 0.6742], ["O", 0.4229, 0.9733, 0.7216], ["O", 0.046, 0.317, 0.8656], ["Zn", 0.7559, 0.5376, 0.8306], ["O", 0.9335, 0.8288, 0.9107], ["Zn", 0.5414, 0.1583, 0.7078], ["La", 0.1723, 0.0605, 0.8193], ["Zn", 0.1626, 0.6617, 0.6415], ["La", 0.4001, 0.7354, 0.8204], ["O", 0.4996, 0.0015, 0.9622], ["O", 0.9592, 0.1553, 0.6656], ["La", 0.5923, 0.8361, 0.8857], ["O", 0.2012, 0.9685, 0.8645], ["O", 0.1977, 0.7275, 0.6801], ["Zn", 0.0141, 0.8146, 0.9457], ["Zn", 0.3985, 0.4004, 0.8062], ["O", 0.0856, 0.1442, 0.905], ["Zn", 0.0232, 0.2816, 0.8258], ["La", 0.7825, 0.0508, 0.7667], ["Zn", 0.9852, 0.6035, 0.7467], ["O", 0.3691, 0.3878, 0.6698], ["O", 0.8559, 0.4168, 0.7479], ["La", 0.5082, 0.363, 0.9257], ["O", 0.5228, 0.5278, 0.6217], ["Zn", 0.9915, 0.822, 0.6417], ["Zn", 0.4894, 0.5174, 0.868], ["Zn", 0.3445, 0.4892, 0.6384], ["Zn", 0.8112, 0.3553, 0.7916], ["Zn", 0.9149, 0.1588, 0.8963], ["Zn", 0.5067, 0.8278, 0.636], ["Zn", 0.2545, 0.7338, 0.9336], ["O", 0.5009, 0.9944, 0.6218], ["O", 0.1922, 0.8454, 0.9579], ["O", 0.1719, 0.6783, 0.8425], ["O", 0.7689, 0.9863, 0.9142], ["Zn", 0.3912, 0.9038, 0.683], ["O", 0.3737, 0.3404, 0.8857], ["Zn", 0.0771, 0.779, 0.8557], ["O", 0.8289, 0.6675, 0.6242], ["O", 0.1631, 0.8278, 0.6234], ["Zn", 0.4111, 0.8355, 0.7476], ["O", 0.9705, 0.9731, 0.8454], ["La", 0.9002, 0.4166, 0.879], ["O", 0.0209, 0.4904, 0.6251], ["O", 0.3802, 0.8378, 0.898], ["Zn", 0.3858, 0.0069, 0.8792], ["O", 0.6118, 0.6368, 0.8985], ["O", 0.007, 0.9947, 0.6222], ["O", 0.7529, 0.4619, 0.9092], ["Zn", 0.6162, 0.8334, 0.7049], ["O", 0.1261, 0.5753, 0.9089], ["O", 0.7484, 0.344, 0.8338], ["O", 0.7367, 0.1551, 0.8795], ["O", 0.8226, 0.1634, 0.6206], ["Zn", 0.3371, 0.0052, 0.6346], ["O", 0.5533, 0.4583, 0.8351], ["Zn", 0.8859, 0.7512, 0.7791], ["Zn", 0.1469, 0.1554, 0.746], ["O", 0.3193, 0.1737, 0.9596], ["Zn", 0.5055, 0.663, 0.9511], ["O", 0.0026, 0.9869, 0.9615], ["O", 0.525, 0.2987, 0.7278], ["O", 0.0178, 0.4369, 0.8021], ["O", 0.8416, 0.6667, 0.9613], ["O", 0.4612, 0.1297, 0.9115], ["Zn", 0.2052, 0.6178, 0.7077], ["La", 0.1684, 0.4235, 0.768], ["La", 0.1864, 0.1628, 0.6575], ["Zn", 0.8039, 0.7386, 0.7116], ["Zn", 0.7003, 0.4419, 0.7448], ["O", 0.221, 0.0346, 0.7598], ["O", 0.1413, 0.118, 0.707], ["O", 0.796, 0.9229, 0.7211], ["O", 0.2263, 0.4793, 0.7209], ["O", 0.5322, 0.862, 0.6744], ["Zn", 0.1969, 0.3058, 0.8797], ["O", 0.6581, 0.5904, 0.7426], ["O", 0.6666, 0.1728, 0.7772], ["Zn", 0.8338, 0.4946, 0.9468], ["Zn", 0.8299, 0.8932, 0.9387], ["Zn", 0.8509, 0.0145, 0.6374], ["O", 0.1705, 0.331, 0.6231], ["O", 0.6844, 0.8466, 0.6229], ["O", 0.4229, 0.2187, 0.8009]]}, "structure_after_r2scan": {"lattice_angstrom": [[9.567, 5.524, 0.0], [-9.567, 5.524, 0.0], [0.0, 0.0, 48.029]], "sites_fractional": [["Ga", 0.9997, 0.4973, 0.5863], ["Ga", 0.166, 0.8323, 0.584], ["Ga", 0.004, 0.0009, 0.583], ["Ga", 0.1667, 0.3316, 0.5842], ["Ga", 0.3322, 0.6636, 0.5851], ["Ga", 0.3381, 0.1727, 0.5844], ["Ga", 0.5057, 0.5043, 0.584], ["Ga", 0.6714, 0.8343, 0.5841], ["Ga", 0.5014, 0.0001, 0.5833], ["Ga", 0.6685, 0.3346, 0.5831], ["Ga", 0.8341, 0.6657, 0.5855], ["Ga", 0.8307, 0.1671, 0.5819], ["N", 0.1671, 0.6652, 0.5718], ["N", 0.3338, 0.0007, 0.5713], ["N", 0.1698, 0.1682, 0.5704], ["N", 0.3347, 0.4999, 0.5714], ["N", 0.501, 0.831, 0.5718], ["N", 0.5029, 0.3376, 0.5703], ["N", 0.6712, 0.6699, 0.5706], ["N", 0.835, 0.0007, 0.5706], ["N", 0.6643, 0.1655, 0.5696], ["N", 0.8377, 0.502, 0.5713], ["N", 0.0005, 0.8318, 0.5708], ["N", 0.0008, 0.3336, 0.5709], ["Ga", 0.1664, 0.666, 0.5307], ["Ga", 0.3332, 0.0003, 0.5304], ["Ga", 0.1674, 0.1672, 0.5301], ["Ga", 0.3336, 0.5, 0.5305], ["Ga", 0.5001, 0.8327, 0.5305], ["Ga", 0.5002, 0.334, 0.5301], ["Ga", 0.6677, 0.6671, 0.5302], ["Ga", 0.8335, 0.9998, 0.5299], ["Ga", 0.6661, 0.1667, 0.5295], ["Ga", 0.8346, 0.5009, 0.5306], ["Ga", 0.9997, 0.8325, 0.5303], ["Ga", 0.0006, 0.3342, 0.5303], ["N", 0.0, 0.5, 0.5168], ["N", 0.1667, 0.8333, 0.5168], ["N", 0.0, 0.0, 0.5168], ["N", 0.1667, 0.3333, 0.5168], ["N", 0.3333, 0.6667, 0.5168], ["N", 0.3333, 0.1667, 0.5168], ["N", 0.5, 0.5, 0.5168], ["N", 0.6667, 0.8333, 0.5168], ["N", 0.5, 0.0, 0.5168], ["N", 0.6667, 0.3333, 0.5168], ["N", 0.8333, 0.6667, 0.5168], ["N", 0.8333, 0.1667, 0.5168], ["Ga", 0.0, 0.5, 0.476], ["Ga", 0.1667, 0.8333, 0.476], ["Ga", 0.0, 0.0, 0.476], ["Ga", 0.1667, 0.3333, 0.476], ["Ga", 0.3333, 0.6667, 0.476], ["Ga", 0.3333, 0.1667, 0.476], ["Ga", 0.5, 0.5, 0.476], ["Ga", 0.6667, 0.8333, 0.476], ["Ga", 0.5, 0.0, 0.476], ["Ga", 0.6667, 0.3333, 0.476], ["Ga", 0.8333, 0.6667, 0.476], ["Ga", 0.8333, 0.1667, 0.476], ["N", 0.1667, 0.6667, 0.4627], ["N", 0.3333, 1.0, 0.4627], ["N", 0.1667, 0.1667, 0.4627], ["N", 0.3333, 0.5, 0.4627], ["N", 0.5, 0.8333, 0.4627], ["N", 0.5, 0.3333, 0.4627], ["N", 0.6667, 0.6667, 0.4627], ["N", 0.8333, 1.0, 0.4627], ["N", 0.6667, 0.1667, 0.4627], ["N", 0.8333, 0.5, 0.4627], ["N", 0.0, 0.8333, 0.4627], ["N", 1.0, 0.3333, 0.4627], ["Ga", 0.1667, 0.6667, 0.422], ["Ga", 0.3333, 1.0, 0.422], ["Ga", 0.1667, 0.1667, 0.422], ["Ga", 0.3333, 0.5, 0.422], ["Ga", 0.5, 0.8333, 0.422], ["Ga", 0.5, 0.3333, 0.422], ["Ga", 0.6667, 0.6667, 0.422], ["Ga", 0.8333, 1.0, 0.422], ["Ga", 0.6667, 0.1667, 0.422], ["Ga", 0.8333, 0.5, 0.422], ["Ga", 0.0, 0.8333, 0.422], ["Ga", 1.0, 0.3333, 0.422], ["N", 0.0, 0.5, 0.4086], ["N", 0.1667, 0.8333, 0.4086], ["N", 0.0, 0.0, 0.4086], ["N", 0.1667, 0.3333, 0.4086], ["N", 0.3333, 0.6667, 0.4086], ["N", 0.3333, 0.1667, 0.4086], ["N", 0.5, 0.5, 0.4086], ["N", 0.6667, 0.8333, 0.4086], ["N", 0.5, 0.0, 0.4086], ["N", 0.6667, 0.3333, 0.4086], ["N", 0.8333, 0.6667, 0.4086], ["N", 0.8333, 0.1667, 0.4086], ["Ga", 0.0, 0.5, 0.3679], ["Ga", 0.1667, 0.8333, 0.3679], ["Ga", 0.0, 0.0, 0.3679], ["Ga", 0.1667, 0.3333, 0.3679], ["Ga", 0.3333, 0.6667, 0.3679], ["Ga", 0.3333, 0.1667, 0.3679], ["Ga", 0.5, 0.5, 0.3679], ["Ga", 0.6667, 0.8333, 0.3679], ["Ga", 0.5, 0.0, 0.3679], ["Ga", 0.6667, 0.3333, 0.3679], ["Ga", 0.8333, 0.6667, 0.3679], ["Ga", 0.8333, 0.1667, 0.3679], ["N", 0.1667, 0.6667, 0.3546], ["N", 0.3333, 1.0, 0.3546], ["N", 0.1667, 0.1667, 0.3546], ["N", 0.3333, 0.5, 0.3546], ["N", 0.5, 0.8333, 0.3546], ["N", 0.5, 0.3333, 0.3546], ["N", 0.6667, 0.6667, 0.3546], ["N", 0.8333, 1.0, 0.3546], ["N", 0.6667, 0.1667, 0.3546], ["N", 0.8333, 0.5, 0.3546], ["N", 0.0, 0.8333, 0.3546], ["N", 1.0, 0.3333, 0.3546], ["H", 0.3333, 1.0, 0.3333], ["H", 0.1667, 0.1667, 0.3333], ["H", 0.3333, 0.5, 0.3333], ["H", 0.5, 0.8333, 0.3333], ["H", 0.6667, 0.6667, 0.3333], ["H", 0.6667, 0.1667, 0.3333], ["H", 0.8333, 0.5, 0.3333], ["H", 0.0, 0.8333, 0.3333], ["H", 1.0, 0.3333, 0.3333], ["Ga", 0.9981, 0.5044, 0.0006], ["Ga", 0.1689, 0.8332, 0.9988], ["Ga", 0.9998, 0.9983, 0.0002], ["Ga", 0.166, 0.3359, 0.9984], ["Ga", 0.3335, 0.6659, 0.9974], ["Ga", 0.3291, 0.1691, 0.9989], ["Ga", 0.4985, 0.4986, 0.0001], ["Ga", 0.6629, 0.83, 0.9997], ["Ga", 0.4966, 0.9958, 0.9997], ["Ga", 0.6629, 0.3313, 0.9994], ["Ga", 0.83, 0.6647, 0.9998], ["Ga", 0.8342, 0.1678, 0.0078], ["N", 0.1698, 0.6691, 0.0128], ["N", 0.3315, 0.0022, 0.0127], ["N", 0.1632, 0.1682, 0.013], ["N", 0.331, 0.5001, 0.0129], ["N", 0.4977, 0.8311, 0.0133], ["N", 0.4971, 0.3309, 0.0132], ["N", 0.6655, 0.6659, 0.0138], ["N", 0.8322, 0.9983, 0.0133], ["N", 0.6646, 0.1647, 0.0135], ["N", 0.8286, 0.4975, 0.0138], ["N", 0.0013, 0.832, 0.0129], ["N", 0.0004, 0.3367, 0.0137], ["Ga", 0.1685, 0.668, 0.0534], ["Ga", 0.3324, 0.0003, 0.0534], ["Ga", 0.1669, 0.1675, 0.0535], ["Ga", 0.3332, 0.5007, 0.0533], ["Ga", 0.499, 0.8323, 0.0535], ["Ga", 0.4993, 0.3331, 0.0537], ["Ga", 0.6665, 0.666, 0.0539], ["Ga", 0.833, 0.9975, 0.0547], ["Ga", 0.6642, 0.1665, 0.0546], ["Ga", 0.8324, 0.4999, 0.0539], ["Ga", 0.0006, 0.8325, 0.0536], ["Ga", 0.0027, 0.3361, 0.0547], ["N", 0.0, 0.5, 0.0674], ["N", 0.1667, 0.8333, 0.0674], ["N", 0.0, 0.0, 0.0674], ["N", 0.1667, 0.3333, 0.0674], ["N", 0.3333, 0.6667, 0.0674], ["N", 0.3333, 0.1667, 0.0674], ["N", 0.5, 0.5, 0.0674], ["N", 0.6667, 0.8333, 0.0674], ["N", 0.5, 0.0, 0.0674], ["N", 0.6667, 0.3333, 0.0674], ["N", 0.8333, 0.6667, 0.0674], ["N", 0.8333, 0.1667, 0.0674], ["Ga", 0.0, 0.5, 0.1081], ["Ga", 0.1667, 0.8333, 0.1081], ["Ga", 0.0, 0.0, 0.1081], ["Ga", 0.1667, 0.3333, 0.1081], ["Ga", 0.3333, 0.6667, 0.1081], ["Ga", 0.3333, 0.1667, 0.1081], ["Ga", 0.5, 0.5, 0.1081], ["Ga", 0.6667, 0.8333, 0.1081], ["Ga", 0.5, 0.0, 0.1081], ["Ga", 0.6667, 0.3333, 0.1081], ["Ga", 0.8333, 0.6667, 0.1081], ["Ga", 0.8333, 0.1667, 0.1081], ["N", 0.1667, 0.6667, 0.1215], ["N", 0.3333, 1.0, 0.1215], ["N", 0.1667, 0.1667, 0.1215], ["N", 0.3333, 0.5, 0.1215], ["N", 0.5, 0.8333, 0.1215], ["N", 0.5, 0.3333, 0.1215], ["N", 0.6667, 0.6667, 0.1215], ["N", 0.8333, 1.0, 0.1215], ["N", 0.6667, 0.1667, 0.1215], ["N", 0.8333, 0.5, 0.1215], ["N", 0.0, 0.8333, 0.1215], ["N", 1.0, 0.3333, 0.1215], ["Ga", 0.1667, 0.6667, 0.1622], ["Ga", 0.3333, 1.0, 0.1622], ["Ga", 0.1667, 0.1667, 0.1622], ["Ga", 0.3333, 0.5, 0.1622], ["Ga", 0.5, 0.8333, 0.1622], ["Ga", 0.5, 0.3333, 0.1622], ["Ga", 0.6667, 0.6667, 0.1622], ["Ga", 0.8333, 1.0, 0.1622], ["Ga", 0.6667, 0.1667, 0.1622], ["Ga", 0.8333, 0.5, 0.1622], ["Ga", 0.0, 0.8333, 0.1622], ["Ga", 1.0, 0.3333, 0.1622], ["N", 0.0, 0.5, 0.1756], ["N", 0.1667, 0.8333, 0.1756], ["N", 0.0, 0.0, 0.1756], ["N", 0.1667, 0.3333, 0.1756], ["N", 0.3333, 0.6667, 0.1756], ["N", 0.3333, 0.1667, 0.1756], ["N", 0.5, 0.5, 0.1756], ["N", 0.6667, 0.8333, 0.1756], ["N", 0.5, 0.0, 0.1756], ["N", 0.6667, 0.3333, 0.1756], ["N", 0.8333, 0.6667, 0.1756], ["N", 0.8333, 0.1667, 0.1756], ["Ga", 0.0, 0.5, 0.2163], ["Ga", 0.1667, 0.8333, 0.2163], ["Ga", 0.0, 0.0, 0.2163], ["Ga", 0.1667, 0.3333, 0.2163], ["Ga", 0.3333, 0.6667, 0.2163], ["Ga", 0.3333, 0.1667, 0.2163], ["Ga", 0.5, 0.5, 0.2163], ["Ga", 0.6667, 0.8333, 0.2163], ["Ga", 0.5, 0.0, 0.2163], ["Ga", 0.6667, 0.3333, 0.2163], ["Ga", 0.8333, 0.6667, 0.2163], ["Ga", 0.8333, 0.1667, 0.2163], ["N", 0.1667, 0.6667, 0.2296], ["N", 0.3333, 1.0, 0.2296], ["N", 0.1667, 0.1667, 0.2296], ["N", 0.3333, 0.5, 0.2296], ["N", 0.5, 0.8333, 0.2296], ["N", 0.5, 0.3333, 0.2296], ["N", 0.6667, 0.6667, 0.2296], ["N", 0.8333, 1.0, 0.2296], ["N", 0.6667, 0.1667, 0.2296], ["N", 0.8333, 0.5, 0.2296], ["N", 0.0, 0.8333, 0.2296], ["N", 1.0, 0.3333, 0.2296], ["H", 0.3333, 1.0, 0.2509], ["H", 0.1667, 0.1667, 0.2509], ["H", 0.3333, 0.5, 0.2509], ["H", 0.5, 0.8333, 0.2509], ["H", 0.6667, 0.6667, 0.2509], ["H", 0.6667, 0.1667, 0.2509], ["H", 0.8333, 0.5, 0.2509], ["H", 0.0, 0.8333, 0.2509], ["H", 1.0, 0.3333, 0.2509], ["Zn", 0.0218, 0.9781, 0.8848], ["Zn", 0.1753, 0.8577, 0.777], ["O", 0.9811, 0.1888, 0.7585], ["Zn", 0.991, 0.3149, 0.6391], ["O", 0.3564, 0.8898, 0.7895], ["O", 0.1568, 0.7092, 0.7483], ["La", 0.4055, 0.4543, 0.7161], ["Zn", 0.0055, 0.6068, 0.813], ["O", 0.4721, 0.0836, 0.8433], ["O", 0.6617, 0.8256, 0.962], ["O", 0.0452, 0.8202, 0.8067], ["O", 0.2942, 0.3279, 0.7567], ["O", 0.5362, 0.8154, 0.7478], ["Zn", 0.5759, 0.6869, 0.771], ["Zn", 0.1365, 0.1634, 0.944], ["Zn", 0.07, 0.4253, 0.9397], ["Zn", 0.9334, 0.0377, 0.6965], ["Zn", 0.5262, 0.2805, 0.8388], ["O", 0.6612, 0.3213, 0.9614], ["O", 0.0, 0.5201, 0.9632], ["O", 0.4939, 0.4943, 0.9624], ["La", 0.66, 0.1437, 0.9295], ["Zn", 0.4753, 0.0828, 0.8014], ["O", 0.4005, 0.5775, 0.7919], ["O", 0.1404, 0.3243, 0.9607], ["O", 0.349, 0.1785, 0.6225], ["O", 0.1757, 0.2911, 0.8144], ["O", 0.8244, 0.5687, 0.795], ["O", 0.6594, 0.6161, 0.6816], ["Zn", 0.7732, 0.6504, 0.8978], ["O", 0.7506, 0.8347, 0.7899], ["O", 0.8637, 0.6398, 0.8618], ["Zn", 0.6651, 0.169, 0.64], ["O", 0.5969, 0.8863, 0.8393], ["La", 0.1311, 0.9071, 0.7127], ["O", 0.8203, 0.1251, 0.8157], ["La", 0.5792, 0.3893, 0.6557], ["O", 0.3316, 0.6595, 0.6251], ["O", 0.9846, 0.8968, 0.6758], ["O", 0.6699, 0.3275, 0.6205], ["Zn", 0.6858, 0.691, 0.6442], ["O", 0.3771, 0.6282, 0.863], ["Zn", 0.2297, 0.6537, 0.8791], ["O", 0.3106, 0.03, 0.6743], ["Zn", 0.3452, 0.0237, 0.9453], ["O", 0.3408, 0.6627, 0.9587], ["O", 0.922, 0.7548, 0.7406], ["Zn", 0.3804, 0.2079, 0.7615], ["Zn", 0.6793, 0.1286, 0.8414], ["O", 0.8928, 0.3024, 0.922], ["Zn", 0.7849, 0.9343, 0.8276], ["O", 0.622, 0.2187, 0.675], ["O", 0.3838, 0.9592, 0.7216], ["O", 0.0278, 0.318, 0.8667], ["Zn", 0.7361, 0.5411, 0.8315], ["O", 0.9188, 0.8294, 0.9117], ["Zn", 0.4943, 0.1414, 0.7046], ["La", 0.1532, 0.07, 0.8211], ["Zn", 0.1553, 0.6606, 0.6417], ["La", 0.3781, 0.7327, 0.8214], ["O", 0.4923, 0.9999, 0.9622], ["O", 0.9541, 0.1598, 0.6655], ["La", 0.5706, 0.8429, 0.8867], ["O", 0.1804, 0.97, 0.8651], ["O", 0.165, 0.7172, 0.6808], ["Zn", 0.0048, 0.815, 0.9459], ["Zn", 0.3825, 0.404, 0.808], ["O", 0.0701, 0.1465, 0.9059], ["Zn", 0.9999, 0.2824, 0.8271], ["La", 0.755, 0.0451, 0.768], ["Zn", 0.9525, 0.6, 0.7495], ["O", 0.3593, 0.384, 0.6696], ["O", 0.8227, 0.413, 0.7487], ["La", 0.4931, 0.3588, 0.9266], ["O", 0.5208, 0.5282, 0.6222], ["Zn", 0.992, 0.8256, 0.6402], ["Zn", 0.4715, 0.5241, 0.8709], ["Zn", 0.3409, 0.4891, 0.6383], ["Zn", 0.7851, 0.3514, 0.7917], ["Zn", 0.8996, 0.1619, 0.8959], ["Zn", 0.5039, 0.8274, 0.6382], ["Zn", 0.241, 0.7258, 0.9351], ["O", 0.5, 0.993, 0.6227], ["O", 0.183, 0.8434, 0.9584], ["O", 0.1447, 0.6739, 0.8435], ["O", 0.7548, 0.9898, 0.914], ["Zn", 0.3598, 0.8829, 0.6835], ["O", 0.3569, 0.3466, 0.8879], ["Zn", 0.0508, 0.7842, 0.8531], ["O", 0.8298, 0.6707, 0.6238], ["O", 0.1645, 0.8304, 0.6233], ["Zn", 0.3839, 0.8463, 0.7515], ["O", 0.9504, 0.9801, 0.8471], ["La", 0.8859, 0.4238, 0.8797], ["O", 0.0156, 0.49, 0.625], ["O", 0.3605, 0.8409, 0.8987], ["Zn", 0.3634, 0.0083, 0.8797], ["O", 0.5874, 0.6428, 0.904], ["O", 0.0037, 0.9981, 0.6211], ["O", 0.7369, 0.4636, 0.9101], ["Zn", 0.5962, 0.851, 0.7091], ["O", 0.1108, 0.5734, 0.9098], ["O", 0.7295, 0.3486, 0.8341], ["O", 0.7219, 0.1636, 0.8799], ["O", 0.8179, 0.1637, 0.6204], ["Zn", 0.3386, 0.0074, 0.6354], ["O", 0.5346, 0.4646, 0.8377], ["Zn", 0.8694, 0.7577, 0.7821], ["Zn", 0.1195, 0.1484, 0.7469], ["O", 0.3112, 0.1712, 0.9602], ["Zn", 0.5101, 0.659, 0.946], ["O", 0.9954, 0.9868, 0.9618], ["O", 0.4933, 0.2846, 0.7275], ["O", 0.9936, 0.4324, 0.8021], ["O", 0.8376, 0.6636, 0.9619], ["O", 0.4452, 0.1293, 0.912], ["Zn", 0.18, 0.6225, 0.7109], ["La", 0.1482, 0.4182, 0.7698], ["La", 0.1766, 0.156, 0.6573], ["Zn", 0.7646, 0.7219, 0.7153], ["Zn", 0.6653, 0.4313, 0.7441], ["O", 0.1937, 0.0285, 0.7611], ["O", 0.1342, 0.1255, 0.7076], ["O", 0.783, 0.9156, 0.7188], ["O", 0.2313, 0.5041, 0.7245], ["O", 0.4896, 0.8219, 0.6777], ["Zn", 0.18, 0.3102, 0.8811], ["O", 0.6193, 0.5818, 0.7433], ["O", 0.6376, 0.1661, 0.779], ["Zn", 0.8284, 0.4929, 0.947], ["Zn", 0.8232, 0.9023, 0.9385], ["Zn", 0.8505, 0.0177, 0.6371], ["O", 0.1673, 0.3317, 0.6229], ["O", 0.6804, 0.846, 0.6244], ["O", 0.4038, 0.2255, 0.8023]]}, "definitions": "The barrier for holes is the channel's valence edge less the insulator's, and that for electrons is the insulator's conduction edge less the channel's. By our own rule, the glass's valence edge passes over one filled level for every 20 anions, which in oxides usually puts it 0.2 to 0.7 eV under the highest, and with nitrogen can put it further. Its conduction edge passes over up to as many empty levels that are spread over fewer than ten atoms.", "run_times": ["r²SCAN and HSE06 on the channel's crystal (4 atoms): 11 s on 16 vCPUs (Intel Xeon).", "melt, quench and vibrations of the glass with PET-MAD, 6 runs (126 atoms): 1,980 to 3,028 s each on 4 vCPUs (AMD EPYC).", "r²SCAN relaxation of the glass in the DFT code, 6 runs (126 atoms): 146 to 790 s each on 16 vCPUs (AMD EPYC).", "levels of the glass in the DFT code, once with HSE06 and twice with dielectric-dependent PBE0, 6 runs (126 atoms): 514 to 876 s each on 16 vCPUs (AMD EPYC).", "melt and quench of the insulator on the channel with PET-MAD, 10 runs (303 atoms): 1,223 to 1,751 s each on 16 vCPUs (AMD EPYC).", "r²SCAN relaxation of the stack in the DFT code, 10 runs (393 atoms): 594 to 1,675 s each on 16 vCPUs (Intel Xeon)."]}